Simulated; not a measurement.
{"title": "NH₂N(CH₃)₂(g) → NH₂* + N(CH₃)₂*, at two bonded surface atoms (bare Al and bare As) on AlAs(110)", "sort": "dissociative adsorption", "process": "epitaxy on AlAs from the vapour, or its doping, pretreatment or contamination", "equation": "NH₂N(CH₃)₂(g) → NH₂* + N(CH₃)₂*", "surface": "AlAs(110): unreconstructed, and the face of cleavage rather than the usual one of growth. It is clean. The site is two bonded surface atoms (Al and As), which are bare. In the equation, * marks a group on the surface.", "molecules": ["1,1-dimethylhydrazine"], "series": [{"series": "dissociative adsorption, as the reaction changes (crystal: AlAs; face: (110); cover of the other sites: none; at two bonded surface atoms (bare Al and bare As))", "what_changes": "the reaction", "here": "NH₂N(CH₃)₂(g) → NH₂* + N(CH₃)₂*"}, {"series": "dissociative adsorption, as the crystal changes (reaction: NH₂N(CH₃)₂(g) → NH₂* + N(CH₃)₂*; face: (110); cover of the other sites: none; site: two bonded surface atoms)", "what_changes": "the crystal", "here": "AlAs, at two bonded surface atoms (bare Al and bare As)"}], "method": {"slab": "The slab has 5 atomic layers, and was built at the bulk's r²SCAN+rVV10 lattice constants. Its lowest layer is held, as is the underside's ending of H. The top's reconstruction and cover were chosen, and weren't tested against others. For this record DFT relaxed all but the 24 held atoms of the slab's 72 (Al₃₀As₃₀H₁₂), in a periodic cell of 12.02 by 11.33 Å at 90° (1.36 nm²) that is 27.5 Å high. Any DFT that went into making the slab beforehand, as for its lattice constants, was done in our DFT code, another plane-wave PAW code.", "dft": "Plane-wave PAW DFT in VASP 6.6.1, with a cutoff of 500 eV, a 2×2 mesh of k-points shifted from Γ by 0.5 and 0.5 of a step, Gaussian smearing of 0.02 eV and a dipole correction. Each gas is one molecule in a box, at the same cutoff. The PAW datasets are VASP's Al, As_d, C_GW_new, H_GW and N_GW_new, whose projectors are applied in real space on slabs. Structures were converged on r²SCAN+rVV10's own forces, to 0.03 eV/Å unless a doubt says otherwise, by our optimiser, in which a learned potential only chooses the next point, or for some of this step's minima by a preconditioned L-BFGS on DFT's forces alone. Each energy is then a single point from a fresh start, with its total moment held at a whole number. Where a closed shell on a slab had orbitals that polarise easily, or a narrow gap, a start with opposed moments was tried too, and a triplet if that won, if the gap was narrow or, in r²SCAN+rVV10, if one atom had filled and empty levels close together. A molecule with a small gap was tried at other total moments. Other methods began from r²SCAN+rVV10's moments, and on a slab kept an open shell's total. The lowest state is given, and that search can miss a lower one. The values in HSE06-D3(BJ), rev-vdW-DF2 and RPBE are such single points on r²SCAN+rVV10's structures, and not those methods' own minima or saddles. RPBE has no dispersion term, so can put a state that dispersion binds, as it does a large adsorbed molecule, far too high. Short launches in RPBE start each run, seed its spins, and print the charges of r²SCAN+rVV10's orbitals, which they then hold still. Their energies and forces, of which VASP can warn, aren't used.", "search": "Paths were searched with the potential PET-MAD (PET-MAD-S 1.6, learned from r²SCAN without spin), with D3(BJ) added. From 2 choices of reacting atoms it relaxed 105 poses with the bonds half made, tried to climb from 16 of them to saddles, and drove the bonds from 10 other starts, and found 22 paths, repeats included. The choices were of these sorts: NH₂ goes to the Al atom and N(CH₃)₂ to the As atom; NH₂ goes to the As atom and N(CH₃)₂ to the Al atom. 3 of the lowest paths were then tried in DFT. The record gives one that runs downhill from the gas if there is one, and otherwise the lowest, preferring those without side reactions. Each saddle has a negative curvature in DFT, and was followed down on both sides. A lower path, or another reaction altogether, may exist. Any barrier between the gas and the path's start wasn't searched for in DFT.", "zero_point_terms": "They are harmonic, from the vibrations of 18 atoms at and around the reacting bonds, with all the others held. Each is for r²SCAN+rVV10's own states, and needn't suit a method whose value is between others. DFT's are from central differences of 0.03 Å, which soften the turning of an X–H, so that a free H₂'s or HF's reads up to about 200i cm⁻¹. "}, "known_errors": ["This sort of step missed our check against measurements. Against 3 measured activation energies of hydrides' and HCl's sticking on Si(001) and Ge(001), with zero-point terms added and the lowest of our mechanisms for each, r²SCAN+rVV10 was off by 0.33 eV on average (98% of their mean size), and too low in each. On the same structures the error was 0.26 eV (77%) in HSE06-D3(BJ), 0.21 eV (62%) in rev-vdW-DF2, 0.19 eV (57%) in RPBE. An apparent activation energy of sticking is only a rough measure of the saddle's energy from the gas. These checks, and any counts of repeated searches, are from calculations in our DFT code, another code. On our DFT code's structures for 81 cases, VASP's barriers and energies differed from that code's by a mean 0.016 eV in r²SCAN+rVV10 (1.4% of their mean size), by 0.009 eV or less in HSE06-D3(BJ) and RPBE (under 1%), and by 0.031 eV in rev-vdW-DF2 (3%). In the 38 quickest of 64 cases that were repeated whole, r²SCAN+rVV10's values differed by a median 0.013 eV (1%). But three of those searches ended with another path or site, and had values up to fourfold, or 1.5 eV, apart.", "In 94 random steps of this kind, a second search with two to four times the tries found a path more than 0.1 eV lower, or one with no barrier, in 6, where barriers averaged 1.0 eV. Six slower ones hadn't ended, and neither search can find a mechanism that wasn't among its routes.", "In our DFT code, a finer k-mesh moved barriers and reaction energies by under 0.01 eV on average (under 1%), and by 0.17 eV at most.", "Energies are electronic ones, extrapolated to no smearing, with no zero-point, thermal or entropy terms and no spin–orbit coupling. They hold for this slab and coverage, and the slab's size wasn't varied for this case."], "doubts": ["Some of these results are doubtful; see the notes after them."], "reacting_bonds": {"site_and_mechanism": "NH₂ goes to the Al atom and N(CH₃)₂ to the As atom", "bonds_to_form": ["N73–Al8", "N74–As4"], "bonds_to_break": ["N73–N74"]}, "outcome": "Two saddles were found on the path.", "values": [{"quantity": "barrier", "definition": "The energy of saddle 1 less that of the adsorbed complex. It's the path's largest rise from a minimum to a later saddle. The path itself starts 0.32 eV above the latter, and no barrier between those two was calculated.", "eV": {"r²SCAN+rVV10": 1.1, "HSE06-D3(BJ)": 1.6, "rev-vdW-DF2": 0.97, "RPBE": 1.25}, "agreement": "The slab's 3 methods with dispersion span 0.63 eV, or 57% of r²SCAN+rVV10's value.", "zero_point_term_to_add_eV": {"r²SCAN+rVV10": -0.12}}, {"quantity": "saddle's energy from the gas", "definition": "The energy of saddle 1 less that of the reactants apart. It's negative where the saddle lies below the gas's level.", "eV": {"r²SCAN+rVV10": -0.8, "HSE06-D3(BJ)": -0.3, "rev-vdW-DF2": -0.73, "RPBE": 0.31}, "agreement": "The slab's 3 methods with dispersion agree on the sign, and span 0.50 eV, or 62% of r²SCAN+rVV10's value. RPBE, without dispersion, has the opposite sign to r²SCAN+rVV10.", "zero_point_term_to_add_eV": {"r²SCAN+rVV10": -0.04}}, {"quantity": "reverse barrier", "definition": "The energy of saddle 1 less that of the path's end. It's the largest such rise on the way back from the path's end.", "eV": {"r²SCAN+rVV10": 1.32, "HSE06-D3(BJ)": 1.71, "rev-vdW-DF2": 1.2, "RPBE": 1.21}, "agreement": "The slab's 3 methods with dispersion span 0.51 eV, or 39% of r²SCAN+rVV10's value.", "zero_point_term_to_add_eV": {"r²SCAN+rVV10": -0.02}}, {"quantity": "adsorption energy", "definition": "The energy of the adsorbed complex less that of the reactants apart. It's negative where the gas binds, before it reacts. Only places near the reacting sites were searched.", "eV": {"r²SCAN+rVV10": -1.89, "HSE06-D3(BJ)": -1.9, "rev-vdW-DF2": -1.7, "RPBE": -0.94}, "agreement": "The slab's 3 methods with dispersion agree on the sign, and span 0.20 eV, or 11% of r²SCAN+rVV10's value. RPBE, without dispersion, has the same sign as r²SCAN+rVV10.", "zero_point_term_to_add_eV": {"r²SCAN+rVV10": 0.07}}, {"quantity": "reaction energy", "definition": "The energy of the path's end less that of the reactants apart. It's negative where the step releases energy. The product is the minimum in which this path ends, and may not be the lowest.", "eV": {"r²SCAN+rVV10": -2.12, "HSE06-D3(BJ)": -2.01, "rev-vdW-DF2": -1.93, "RPBE": -0.9}, "agreement": "The slab's 3 methods with dispersion agree on the sign, and span 0.19 eV, or 9% of r²SCAN+rVV10's value. RPBE, without dispersion, has the same sign as r²SCAN+rVV10.", "zero_point_term_to_add_eV": {"r²SCAN+rVV10": -0.02}}, {"quantity": "reaction energy to the lowest product found", "definition": "The same equation's energy, to the lowest product of a separate search over sites and conformers, which a learned potential proposed and DFT relaxed. No path to that product was calculated. This case's series take this value. Its route or site, before it relaxed: NH₂ goes to the As atom and N(CH₃)₂ to the Al atom. In it As4 is bonded to N73, Al16, Al8 and Al7; Al8 is bonded to N74, As5, As4 and As20; N73 is bonded to H83, H84, Al7 and As4; N74 is bonded to C75, C79 and Al8.", "eV": {"r²SCAN+rVV10": -2.18, "HSE06-D3(BJ)": -2.1, "rev-vdW-DF2": -2.0, "RPBE": -1.04}, "agreement": "The slab's 3 methods with dispersion agree on the sign, and span 0.18 eV, or 8% of r²SCAN+rVV10's value. RPBE, without dispersion, has the same sign as r²SCAN+rVV10."}], "rate_constants": {"about": "log₁₀ of rates in s⁻¹ over one saddle at one site, by harmonic transition-state theory. Each takes its method's energies, and r²SCAN+rVV10's quantum vibrations of the atoms that the zero-point terms cover, with those under 50 cm⁻¹ raised to that. The spread is that of the methods with dispersion. It isn't the whole error, since tunnelling, other paths, anharmonic motion and the other atoms' entropy are left out. None is given where a barrier is too low for the theory, or from a molecule that the method binds by under 3kT. They haven't been checked against measurements, and aren't rates of growth or etching.", "tables": [{"of": "From the gas over saddle 1. It's for a free site and an ideal gas at 1 Torr, and holds while adsorbed molecules mostly desorb again. None is given where they would mostly fill the site.", "rates": [{"celsius": 550, "log10_per_second": {"r²SCAN+rVV10": null, "HSE06-D3(BJ)": 2.6, "rev-vdW-DF2": null, "RPBE": -1.1}}, {"celsius": 700, "log10_per_second": {"r²SCAN+rVV10": null, "HSE06-D3(BJ)": 2.4, "rev-vdW-DF2": 4.6, "RPBE": -0.7}}]}, {"of": "From the adsorbed complex over saddle 1. The molecule can desorb instead, so this doesn't rank gases by how readily they react.", "rates": [{"celsius": 400, "log10_per_second": {"r²SCAN+rVV10": 5.1, "HSE06-D3(BJ)": 1.4, "rev-vdW-DF2": 6.1, "RPBE": 4.0}, "spread_in_decades": 4.7}, {"celsius": 550, "log10_per_second": {"r²SCAN+rVV10": 6.6, "HSE06-D3(BJ)": 3.5, "rev-vdW-DF2": 7.4, "RPBE": 5.6}, "spread_in_decades": 3.9}, {"celsius": 700, "log10_per_second": {"r²SCAN+rVV10": 7.6, "HSE06-D3(BJ)": 5.0, "rev-vdW-DF2": 8.2, "RPBE": 6.7}, "spread_in_decades": 3.2}]}, {"of": "Backwards from the path's end over saddle 1.", "rates": [{"celsius": 400, "log10_per_second": {"r²SCAN+rVV10": 2.5, "HSE06-D3(BJ)": -0.5, "rev-vdW-DF2": 3.4, "RPBE": 3.3}, "spread_in_decades": 3.9}, {"celsius": 550, "log10_per_second": {"r²SCAN+rVV10": 4.2, "HSE06-D3(BJ)": 1.8, "rev-vdW-DF2": 5.0, "RPBE": 4.9}, "spread_in_decades": 3.2}, {"celsius": 700, "log10_per_second": {"r²SCAN+rVV10": 5.5, "HSE06-D3(BJ)": 3.4, "rev-vdW-DF2": 6.1, "RPBE": 6.1}, "spread_in_decades": 2.7}]}]}, "notes": ["Where two minima follow each other on the path, the saddle between them wasn't located. They can differ in conformation or in bonding.", "HSE06-D3(BJ)'s values, and any that build on them, are less sure for saddle 1, where r²SCAN+rVV10's gap is under 0.3 eV, since exact exchange on so few k-points can open a false gap.", "HSE06-D3(BJ)'s exact exchange is on VASP's coarser grid (PRECFOCK = Fast). "], "states": {"about": "All of these are r²SCAN+rVV10's, unless a key names another method. An atom's number is its place in the cell, and a bonded neighbour is any atom within about 1.3 times the sum of the covalent radii, which at a saddle can be a mere contact. Energies count from the surface before the step, with any arriving gas far away. An imaginary wavenumber is from DFT's curvature along a direction that the optimiser's model gave, so its size is roughly a lower limit. An atom's moment is that within its Voronoi cell. A slab's gap and edges are those of the whole thin slab at its k-points, surface states and underside included, so they aren't the material's own. Those points omit Γ, so they can overstate even the slab's gap, and serve only to compare states. Where a molecule has no bound empty level, its LUMO is a state of its box. The dipole is the whole cell's, and is positive where its positive end is on top. Bader's charges are from VASP's smooth valence density, in basins that critic2 found, and in tests lay up to 0.23 e from those of our DFT code (about 6% of Si's, and 10% of H's). ", "in_order": [{"state": "the surface before the step", "is": "a minimum", "bonded_neighbours_Å": {"As4": "Al7 2.41, Al8 2.41, Al16 2.46", "Al8": "As5 2.41, As20 2.41, As4 2.41"}, "bader_charges_e": {"As4": -1.83, "Al8": 1.88}, "gap_eV": {"r²SCAN+rVV10": 1.85, "HSE06-D3(BJ)": 2.2}, "band_edges_from_the_vacuum_eV": {"r²SCAN+rVV10": {"highest_filled": -5.82, "lowest_empty": -3.97}, "HSE06-D3(BJ)": {"highest_filled": -6.0, "lowest_empty": -3.81}}, "dipole_e_Å": 0.06}, {"state": "the arriving gas", "is": "a molecule of C₂H₈N₂", "lengths_Å": {"N73–N74": 1.43}, "bonded_neighbours_Å": {"N73": "H83 1.02, H84 1.03, N74 1.43", "N74": "N73 1.43, C75 1.45, C79 1.45"}, "bader_charges_e": {"N73": -0.8, "N74": -0.75}, "homo_lumo_gap_eV": {"r²SCAN+rVV10": 5.08, "HSE06-D3(BJ)": 5.55}}, {"state": "the adsorbed complex", "is": "a minimum off the path, the lowest that was found with the gas whole, which may lie at another site", "energy_eV": -1.89, "lengths_Å": {"N73–N74": 1.45, "N73–Al8": 2.02, "H84–Al8": 2.5}, "bonded_neighbours_Å": {"Al8": "N73 2.02, As5 2.44, As20 2.46, As4 2.46", "N73": "H84 1.03, H83 1.04, N74 1.45, Al8 2.02", "N74": "N73 1.45, C79 1.45, C75 1.46", "H84": "N73 1.03"}, "bader_charges_e": {"Al8": 2.06, "N73": -1.05, "N74": -0.73, "H84": 0.45, "sum over the atoms from the gas": -0.05}, "gap_eV": {"r²SCAN+rVV10": 1.88, "HSE06-D3(BJ)": 2.24}, "dipole_e_Å": 0.65}, {"state": "the path's start", "is": "a minimum", "energy_eV": -1.57, "lengths_Å": {"N73–Al8": 2.3, "N74–As4": 3.13, "N73–N74": 1.48}, "other_bonds_since_the_reactants": "Al7–N74 formed"}, {"state": "saddle 1", "is": "a saddle", "energy_eV": -0.8, "lengths_Å": {"N73–Al8": 1.96, "N74–As4": 3.18, "N73–N74": 2.1}, "angles_deg": {"N74–N73–Al8": 117, "N73–N74–As4": 71}, "imaginary_wavenumber_per_cm": 365, "bonded_neighbours_Å": {"As4": "Al16 2.35, Al7 2.41, Al8 2.44", "Al8": "N73 1.96, As4 2.44, As20 2.47, As5 2.55", "N73": "H84 1.02, H83 1.03, Al8 1.96", "N74": "C79 1.45, C75 1.46, Al7 1.99"}, "bader_charges_e": {"As4": -1.79, "Al8": 2.04, "N73": -1.3, "N74": -1.13, "sum over the atoms from the gas": -0.58}, "moments_muB": {"cell": 0.0, "N74": 0.31, "N73": 0.17, "As6": -0.14, "As5": -0.12}, "gap_eV": {"r²SCAN+rVV10": 0.11, "HSE06-D3(BJ)": 0.29}, "dipole_e_Å": 0.75, "other_bonds_since_the_reactants": "Al7–N74 formed"}, {"state": "intermediate 1", "is": "a minimum", "energy_eV": -1.77, "lengths_Å": {"N73–Al8": 1.79, "N74–As4": 3.27, "N73–N74": 3.77}, "other_bonds_since_the_reactants": "Al7–N74 formed"}, {"state": "intermediate 2", "is": "a minimum", "energy_eV": -1.91, "lengths_Å": {"N73–Al8": 1.82, "N74–As4": 3.42, "N73–N74": 4.12}, "bonded_neighbours_Å": {"As4": "Al16 2.41, Al7 2.45, Al8 2.51", "Al8": "N73 1.82, As5 2.44, As20 2.48, As4 2.51", "N73": "H83 1.01, H84 1.01, Al8 1.82", "N74": "C75 1.43, C79 1.44, Al7 1.91"}, "bader_charges_e": {"As4": -1.46, "Al8": 2.14, "N73": -1.62, "N74": -1.26, "sum over the atoms from the gas": -0.94}, "moments_muB": {"cell": 0.0, "As4": -0.7, "N74": 0.61}, "gap_eV": {"r²SCAN+rVV10": 0.49, "HSE06-D3(BJ)": 0.88}, "dipole_e_Å": 0.65, "other_bonds_since_the_reactants": "Al7–N74 formed"}, {"state": "saddle 2", "is": "a saddle", "energy_eV": -1.47, "lengths_Å": {"N73–Al8": 1.8, "N74–As4": 2.78, "N73–N74": 3.97}, "angles_deg": {"N74–N73–Al8": 81, "N73–N74–As4": 61}, "imaginary_wavenumber_per_cm": 231, "bonded_neighbours_Å": {"As4": "Al16 2.48, Al8 2.54, Al7 2.65", "Al8": "N73 1.80, As5 2.44, As20 2.48, As4 2.54", "N73": "H83 1.01, H84 1.01, Al8 1.80", "N74": "C79 1.44, C75 1.45, Al7 1.86"}, "bader_charges_e": {"As4": -1.24, "Al8": 2.13, "N73": -1.64, "N74": -1.33, "sum over the atoms from the gas": -1.09}, "moments_muB": {"cell": 0.0, "N74": 0.34, "As4": -0.24}, "gap_eV": {"r²SCAN+rVV10": 0.39, "HSE06-D3(BJ)": 0.78}, "dipole_e_Å": 0.51, "other_bonds_since_the_reactants": "Al7–N74 formed"}, {"state": "the path's end", "is": "a minimum", "energy_eV": -2.12, "lengths_Å": {"N73–Al8": 1.8, "N74–As4": 2.06, "N73–N74": 3.94}, "bonded_neighbours_Å": {"As4": "N74 2.06, Al16 2.53, Al8 2.54, Al7 2.94", "Al8": "N73 1.80, As5 2.44, As20 2.48, As4 2.54", "N73": "H83 1.01, H84 1.01, Al8 1.80", "N74": "C79 1.48, C75 1.48, Al7 1.90, As4 2.06"}, "bader_charges_e": {"As4": -0.81, "Al8": 2.14, "N73": -1.66, "N74": -1.41, "sum over the atoms from the gas": -1.35}, "gap_eV": {"r²SCAN+rVV10": 1.65, "HSE06-D3(BJ)": 2.13}, "dipole_e_Å": 0.44, "other_bonds_since_the_reactants": "Al7–N74 formed, and As4–Al7 parted"}]}, "structures": {"about": "Positions in Å of the reacting groups and the atoms that hold them, with the vacuum along +z. The slab is periodic in its plane, so two bonded atoms may be printed a cell apart. The minima and saddles are r²SCAN+rVV10's.", "the path's start": "As4 2.00 3.62 15.29; As5 5.88 4.13 15.57; Al7 0.19 5.19 15.13; Al8 3.71 5.28 15.10; Al16 2.01 2.66 13.14; As20 3.96 6.99 13.33; N73 2.46 6.59 16.53; N74 1.07 6.17 16.85; C75 1.14 5.24 18.00; H76 0.15 4.82 18.16; H77 1.84 4.44 17.78; H78 1.45 5.80 18.90; C79 0.25 7.34 17.24; H80 -0.74 6.97 17.51; H81 0.70 7.86 18.10; H82 0.16 8.02 16.40; H83 2.36 7.51 16.06; H84 2.91 6.81 17.42", "saddle 1": "As4 2.01 3.64 15.30; As5 5.89 4.11 15.58; Al7 0.22 5.24 15.18; Al8 3.71 5.38 15.18; Al16 2.03 2.68 13.15; As20 3.96 6.98 13.32; N73 2.82 6.47 16.54; N74 0.78 6.11 16.88; C75 0.88 5.23 18.04; H76 -0.13 4.85 18.27; H77 1.52 4.38 17.82; H78 1.24 5.78 18.92; C79 0.22 7.39 17.25; H80 -0.79 7.22 17.66; H81 0.82 7.89 18.02; H82 0.13 8.04 16.38; H83 2.67 7.47 16.34; H84 3.07 6.38 17.52", "saddle 2": "As4 2.18 4.02 15.44; As5 6.04 3.91 15.51; Al7 -0.16 5.23 15.14; Al8 4.23 5.53 15.34; Al16 1.98 2.87 13.26; As20 4.02 6.97 13.33; N73 4.27 6.65 16.75; N74 0.43 5.65 16.86; C75 0.24 4.74 17.97; H76 -0.52 5.16 18.64; H77 -0.11 3.76 17.62; H78 1.17 4.61 18.53; C79 1.05 6.88 17.27; H80 0.44 7.35 18.06; H81 2.06 6.71 17.66; H82 1.12 7.58 16.43; H83 4.88 6.51 17.55; H84 3.99 7.62 16.70", "the path's end": "As4 2.41 3.93 15.62; As5 6.11 3.87 15.49; Al7 -0.17 5.17 14.92; Al8 4.35 5.55 15.36; Al16 1.93 2.87 13.37; As20 4.05 6.97 13.35; N73 4.56 6.60 16.81; N74 0.93 5.10 16.46; C75 0.44 4.36 17.65; H76 -0.39 4.91 18.10; H77 0.09 3.37 17.36; H78 1.26 4.26 18.37; C79 1.42 6.42 16.90; H80 0.58 6.98 17.33; H81 2.23 6.32 17.63; H82 1.80 6.99 16.05; H83 5.31 6.44 17.46; H84 4.28 7.57 16.86"}, "notes_on_the_results": {"doubts": ["The single point of saddle 1, whose energy is the one used, lies 0.05 eV below the run that made its structure, so the two are probably in different electronic states."]}, "run_times": ["relaxations with the learned potential PET-MAD and D3(BJ) (72 atoms): 24 s on 8 vCPUs (AMD EPYC).", "search for the step's paths with the learned potential PET-MAD and D3(BJ) (84 atoms): 2,070 s on 16 vCPUs (AMD EPYC).", "r²SCAN+rVV10 relaxation in VASP, with the learned potential PET-MAD choosing the steps, 4 runs (72 to 84 atoms): 476 to 925 s each on 32 vCPUs (AMD EPYC).", "r²SCAN+rVV10 single point in VASP, after a rough start in RPBE, 17 runs (72 to 84 atoms): 416 to 8,393 s each on 32 vCPUs (AMD EPYC, Intel Xeon).", "r²SCAN+rVV10 relaxation of a molecule in VASP, with the learned potential PET-MAD choosing the steps (12 atoms): 266 s on 8 vCPUs (AMD EPYC).", "r²SCAN+rVV10 single point of a molecule in VASP, after a rough start in RPBE (12 atoms): 103 s on 8 vCPUs (AMD EPYC).", "r²SCAN+rVV10 search for saddles and their ends in VASP, with the learned potential PET-MAD choosing the steps, 2 runs (84 atoms): 27,491 to 48,726 s each on 32 vCPUs (AMD EPYC, Intel Xeon).", "rev-vdW-DF2 single point of a molecule in VASP, after a rough start in RPBE (12 atoms): 57 s on 8 vCPUs (AMD EPYC).", "RPBE single point of a molecule in VASP, after a rough start in RPBE (12 atoms): 34 s on 8 vCPUs (AMD EPYC).", "HSE06-D3(BJ) single point of a molecule in VASP, after a rough start in RPBE (12 atoms): 45 s on 8 vCPUs (AMD EPYC).", "rev-vdW-DF2 single point in VASP, after a rough start in RPBE, 7 runs (72 to 84 atoms): 499 to 1,593 s each on 32 vCPUs (AMD EPYC, Intel Xeon).", "RPBE single point in VASP, after a rough start in RPBE, 7 runs (72 to 84 atoms): 382 to 1,395 s each on 32 vCPUs (AMD EPYC, Intel Xeon).", "HSE06-D3(BJ) single point in VASP, after a rough start in RPBE, 7 runs (72 to 84 atoms): 2,406 to 41,272 s each on 32 vCPUs (AMD EPYC, Intel Xeon).", "r²SCAN+rVV10 force constants by finite differences in VASP, 6 runs (72 to 84 atoms): 4,753 to 40,131 s each on 32 vCPUs (AMD EPYC, Intel Xeon).", "r²SCAN+rVV10 force constants by finite differences in VASP (12 atoms): 2,396 s on 8 vCPUs (AMD EPYC).", "search for the lowest product with the learned potential PET-MAD and D3(BJ) (84 atoms): 395 s on 16 vCPUs (AMD EPYC 9755).", "r²SCAN+rVV10 relaxation in VASP, by a preconditioned L-BFGS, 3 runs (84 atoms): 2,103 to 2,369 s each on 32 vCPUs (AMD EPYC, Intel Xeon)."]}